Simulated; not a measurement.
{"series": "On chlorides, heavier halides and chlorinated surfaces, Ga(CH₃)₃ hands one CH₃ to a metal atom, and leaves with one of the surface's halogen atoms", "what_changes": "the surface", "about": "These values are gathered from the members' own records, and the series may have further members that aren't given here. A pair of members is compared in the methods that have both. The methods disagree on it if two put it in opposite orders, each by more than any stated margin, and it's otherwise too close to tell if one is within that margin. Signs are counted likewise. A percentage is null where the mean size is within the margin. Agreement between methods doesn't show that they're right.", "quantities": [{"quantity": "the barrier from the lowest earlier minimum on the surface to the saddle, in eV"}, {"quantity": "the largest rise on the whole way from the reactants to the products, any desorption included, in eV", "methods_and_checks": ["A model of a step in thermal atomic layer etching. Materials and reagents are varied systematically, so this pair needn't be a known or workable etch. A star marks what is bound to the surface. Each gas is the one written molecule, though some would condense or form dimers, as those of Al and Ga do strongly. Plane-wave PAW DFT on slabs in the DFT code, with no zero-point terms. A learned potential proposed the structures, r²SCAN+rVV10 converged them, and any other method is a single point on those. This sort missed our check against the temperatures at which chlorosilanes begin to exchange Cl for F on fluoride powders, which tests only an order. Over 14 cases, the path's highest point over the free reagent in r²SCAN+rVV10 put 16 of 22 like pairs (73%) in the measured order, where the mark was 75% and chance gives 50%. No other reagent or sort of surface was tested. Si(CH₃)₄, which doesn't react, lay above SiCl₄ on 5 of the 5 fluorides that have both values, where the mark was 5 of 6. No single step's measured barrier was found. RPBE has no dispersion term, so can put a state that dispersion binds, as it does a large adsorbed molecule, far too high. The methods' agreement is therefore also counted without it. A search with twice the effort and another seed led DFT to a highest saddle or a product over 0.1 eV lower in 8 of 28 repeated cases (by up to 1.19 eV), and to another sort of outcome in 3. On bare oxides alone, it found a lower one in 4 of 7. "], "members": [{"member": "CuCl(110)", "note": "Cl* + Ga(CH₃)₃ → CH₃* + GaCl(CH₃)₂. Ga goes to a bridging Cl that isn't bonded to that Cu atom. The Ga–Cl bond is already made at the path's start, and its forming may have a barrier. In r²SCAN+rVV10 this path's own products lie 0.6 eV above the saddle. In r²SCAN+rVV10 another proposed path, which wasn't followed, has a saddle 0.8 eV lower. Its path ends far above the lowest product."}, {"member": "MgCl₂(10-14)", "note": "Cl* + Ga(CH₃)₃ → CH₃* + GaCl(CH₃)₂. Ga goes to a bridging Cl of the same Mg atom. No saddle was found on its path. Its own record lists a doubt.", "r²SCAN+rVV10": 1.97, "HSE06-D3(BJ)": 2.02, "rev-vdW-DF2": 1.71, "RPBE": 1.07, "ωB97M-V": 2.0}, {"member": "NiCl₂(10-14)", "note": "Cl* + Ga(CH₃)₃ → CH₃* + GaCl(CH₃)₂. Ga goes to a bridging Cl of the same Ni atom. The Ga–Cl bond is already made at the path's start, and its forming may have a barrier. In r²SCAN+rVV10 this path's own products lie 0.8 eV above the saddle. The gap all but closes on the way. Its path ends far above the lowest product."}, {"member": "chlorinated monoclinic HfO₂(-111), with 9.2 Cl per nm²", "note": "Cl* + Ga(CH₃)₃ → CH₃* + GaCl(CH₃)₂. Ga goes to a bridging Cl of the same Hf atom. The path's last stretch only trades one Cl for another, and may not be needed. In r²SCAN+rVV10 another proposed path, which the kept run didn't follow, has a saddle 0.5 eV lower. It's on the prepared surface, which can rebuild to a lower form. Its own record lists a doubt. Its saddle is very loose, or another motion's.", "r²SCAN+rVV10": 1.5, "HSE06-D3(BJ)": 1.48, "rev-vdW-DF2": 1.41, "RPBE": 2.16, "ωB97M-V": 1.56}], "agreement": {"margin": 0.03, "all methods but RPBE": {"on_each_member's_sign": {"agree": 2, "disagree": 0}, "on_each_pair's_order": {"agree": 1, "disagree": 0}}, "all methods": {"on_each_member's_sign": {"agree": 2, "disagree": 0}, "on_each_pair's_order": {"agree": 0, "disagree": 1}}, "HSE06-D3(BJ) against r²SCAN+rVV10": {"on_each_member's_sign": {"agree": 2, "disagree": 0}, "on_each_pair's_order": {"agree": 1, "disagree": 0}, "mean_difference": 0.015, "mean_absolute_difference_as_percent_of_the_mean_size": 2.0, "mean_absolute_difference_in_changes_between_members_as_percent_of_their_mean_size": 14.9}, "rev-vdW-DF2 against r²SCAN+rVV10": {"on_each_member's_sign": {"agree": 2, "disagree": 0}, "on_each_pair's_order": {"agree": 1, "disagree": 0}, "mean_difference": -0.175, "mean_absolute_difference_as_percent_of_the_mean_size": 10.1, "mean_absolute_difference_in_changes_between_members_as_percent_of_their_mean_size": 36.2}, "ωB97M-V against r²SCAN+rVV10": {"on_each_member's_sign": {"agree": 2, "disagree": 0}, "on_each_pair's_order": {"agree": 1, "disagree": 0}, "mean_difference": 0.045, "mean_absolute_difference_as_percent_of_the_mean_size": 2.6, "mean_absolute_difference_in_changes_between_members_as_percent_of_their_mean_size": 6.4}, "RPBE against r²SCAN+rVV10": {"on_each_member's_sign": {"agree": 2, "disagree": 0}, "on_each_pair's_order": {"agree": 0, "disagree": 1}, "mean_difference": -0.12, "mean_absolute_difference_as_percent_of_the_mean_size": 45.0, "mean_absolute_difference_in_changes_between_members_as_percent_of_their_mean_size": 331.9}}}, {"quantity": "the saddle's energy from the gas, in eV"}, {"quantity": "the adsorption energy, in eV"}, {"quantity": "the reaction energy, in eV"}]}